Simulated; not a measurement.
{"formula": "Ca9CdO10", "space_group": "C2/m", "property": "point defect", "of": {"defect": "Cd vacancy"}, "method": {"name": "r²SCAN supercell at one k-point, searched from several starting structures in PBEsol, corrected for its size, and set against HSE06's band edges", "program": "VASP 6.6.1, with our DFT code for the band edges and the permittivity, and pydefect 0.10.1 for the correction", "known_error": "This sort of defect wasn't checked systematically, but donors' levels deeper than 0.1 eV were 0.4 eV from measured ones on average, and anion vacancies' 0.6 eV, and localised holes were up to 0.8 eV too deep; formation energies were 0.5 eV off for Schottky and Frenkel pairs, nearly all in halides, and a like calculation of neutral oxygen vacancies was 0.8 eV off."}, "notes": ["At a charge of 0 or above, the vacancy's holes can bond the anions around it in many ways. So further starting structures brought those anions together, or moved one towards the empty site. The most promising new structures, if any, were also relaxed in r²SCAN, and count where it finds them clearly lower. A still lower one isn't ruled out.", "The remaining notes are on the crystal's structure and ground state.", "The gap in r²SCAN is typically 20 to 30% too narrow, by our tests."], "caution": "Some of these results are doubtful; see the notes after them.", "values": {"host_band_gap_eV": 5.09, "stable_charges": [0, -1, -2], "further_charges_may_be_stable": true, "transition_levels": [{"charges": "0/-1", "above_valence_band_eV": null, "below_conduction_band_eV": null}, {"charges": "-1/-2", "above_valence_band_eV": 1.47, "below_conduction_band_eV": 3.62, "kind": "hole localised at the defect"}], "formation_energy_with_fermi_level_at_valence_band_top_eV": {"+1": 4.12, "0": null, "-1": 4.45, "-2": 5.92}, "formation_energy_with_fermi_level_in_mid_gap_eV": 0.83, "growth_for_these_energies": {"favours_the_defect": "most", "chemical_potentials_from_elements_at_0_K_eV": {"Cd": -1.52}, "in_equilibrium_with": ["O₂ gas at 1000 K and 1 bar", "solid Ca₁₀CdO₁₁ (structure by analogy)", "solid Ca₅CdO₆ from OQMD"]}, "opposite_growth": {"chemical_potentials_from_elements_at_0_K_eV": {"Cd": 0.0}, "in_equilibrium_with": ["elemental Cd"], "adds_to_formation_energy_eV": 1.52}, "unpaired_electrons": {"-1": 1, "-2": 0}, "capture_of_a_carrier": {"charge_before": -1, "captures": "electron", "zero_phonon_line_eV": 3.62, "relaxation_energy_eV": 0.8, "mean_phonon_energy_meV": 51, "huang_rhys_factor": 15.6, "classical_barrier_to_nonradiative_capture_eV": 2.5, "emission_peak_if_radiative_eV": 2.82, "emission_width_at_300_K_eV": 0.55}}, "structure": {"cell": {"a": 5.859, "b": 16.909, "c": 5.859, "beta": 109.48}, "sites": [["Ca", "2a", 0, 0, 0], ["Ca", "4g", 0, 0.2006, 0], ["Ca", "4g", 0, 0.4008, 0], ["Ca", "4h", 0, 0.0994, 0.5], ["Ca", "4h", 0, 0.301, 0.5], ["Cd", "2d", 0, 0.5, 0.5], ["O", "4i", 0.2477, 0, 0.7522], ["O", "8j", 0.2481, 0.1006, 0.248], ["O", "8j", 0.2501, 0.1998, 0.75]], "relaxed_in": "r²SCAN", "starting_structure": "a guess, made by putting other elements into another crystal's structure, and relaxing or resizing it with learned potentials"}, "ground_state": {"method": "r²SCAN", "program": "our DFT code", "energy_above_hull_meV_per_atom": 0, "magnetic_order": "none"}, "notes_on_the_results": {"notes": ["Charges from +2 to −2 were calculated, in a supercell of 60 atoms whose images lie 9.6 Å apart. There, at one mean-value k-point, away from Γ, VASP relaxed 31 defect structures with PBEsol, and then, with r²SCAN, the best at each charge that the defect held. A relaxation stops, often at its first step in the second functional, once it is predicted to gain under 4 meV more in the first or 8 meV in the second, and that gain is counted. One that runs out of steps may have up to 50 meV left. The size correction (after Kumagai and Oba) uses a static permittivity of 14.3.", "Aligned by the mean electrostatic potential, HSE06's valence-band top lies 0.70 eV below r²SCAN's, and its conduction-band bottom 0.22 eV above r²SCAN's, whose gap is 4.17 eV with the supercell's settings. Unless it is said below, a deep level stays put while those edges move, so its depth changes by that edge's shift.", "The level (0/−1) isn't given: a further hole may well be held like the one before it, but this method can't show how deeply. At the level (−1/−2) the hole is localised on a single O (one with 5 Ca neighbours). Its energy is taken from the orbital that it empties, in the distorted cell with that orbital filled, since r²SCAN would spread it out, and moves with the valence-band top from r²SCAN to HSE06.", "At a charge of −2, its 6 nearest O (at first 2.41 Å away) move about 0.15 Å outwards. At a charge of +1, with one unpaired electron and 79% of the atoms' spin on three O, one O atom nearby moves 2.2 Å, into the empty site, and then has 1 O at 1.44 Å. At a charge of −1 the defect has the localised hole. 70% of its orbital is on one O, with 10% on another O, 4.5 Å away. The first O's 5 bonds to Ca, of 2.25 to 2.34 Å, lengthen by between 0.04 and 0.10 Å.", "At a charge of −1 the defect can capture an electron from the conduction-band bottom, which frees 3.62 eV. The atoms then move, by 1.4 amu^½ Å in mass-weighted distance, and give 0.80 eV to phonons, so the emission peaks at 2.82 eV. Of that relaxation, 0.40 eV is the correction for the cell's size, mostly for the ions' polarisation beyond it. The motion and its forces are only those within the cell. By the forces that set off that motion, the phonons' mean energy is 51 meV, and so the Huang–Rhys factor is 16. That makes the band 0.48 eV wide at half its height in the cold, and 0.55 eV at 300 K. The two states' parabolas cross 2.5 eV up, which is the classical barrier to capture without light. Any error in HSE06's gap passes into these energies. Stiff modes rule the phonons' mean energy, so the Huang–Rhys factor is a lower bound. The electron is taken from its band's edge, though by this method it first traps itself in this crystal, by 0.52 eV, which would lower the zero-phonon line by as much. In our tests in GaN, this method's emission peaks were 0.15 to 0.9 eV too low.", "These further numbers aren't settled. A state at a charge of +2 isn't counted, since this method can't put a further, loosely held hole on the same footing as the trapped first one. If it is counted, then by r²SCAN's own states, at +2, +1, 0, −1 and −2, without the trapped one, (0/−1) lies 0.52 eV inside the valence band, (+2/+1) lies 0.16 eV above the valence-band top and (+1/−1) lies 0.31 eV above the valence-band top.", "With the Fermi level at the valence-band top, Ca on Cd's site and a distant vacancy of Ca together cost 1.0 eV less, so there this vacancy may turn into such a pair. By this method a hole also traps itself in the perfect crystal, by 0.51 eV, so no more than the rest of its depth binds it to the defect. Whether a charge more positive than 0 is stable isn't known, since that turns on an energy that this method can't give.", "These numbers aren't settled, and are only for information. With the Fermi level at the valence-band top, the formation energy came out at 4.28 eV or less at a charge of 0. A bound isn't a run's energy, but that of the next charge with a weakly bound carrier added.", "O₂ is taken as no richer than at 1000 K and 1 bar, and all else is at 0 K. With the Fermi level less than 2.13 eV below the conduction-band bottom its energy is below zero, so it would form until it had pushed the Fermi level back.", "Only the nearest neighbours are listed, so longer bonds may be left out. HSE06 often makes so wide a gap too narrow, by a few tenths of an eV or, in the widest, by over 2 eV, so levels may lie further from one edge or both than is given, and one just inside the true gap may be missed. The edges' error also passes into the formation energies of charged states, and of those with a shallow or localised carrier."]}, "run_times": {"this_property": ["Our DFT code, r²SCAN single point (20 atoms, 40 k-points): 22 s on 4 vCPUs (Intel Xeon).", "Our DFT code, HSE06 single point with band energies (20 atoms, 24 k-points, bands at 4 k-points): 3.2 min on 16 vCPUs (Intel Xeon).", "Our DFT code, r²SCAN single point with band energies (20 atoms, 75 k-points, bands at 4 k-points): 43 s on 4 vCPUs (Intel Xeon).", "Our DFT code, r²SCAN DFPT Γ-point phonons, permittivity and Born charges with their ground state (20 atoms, 40 k-points, further k-points of its own for the field's response): 29 s on 16 vCPUs (AMD EPYC).", "pydefect, finite-size charge corrections, 34 runs: 1 to 4 s each on 4 vCPUs (AMD EPYC), summing to 83 s.", "Its runs, timed or not, include those on the perfect crystal, and any on an element, but not those behind its hull of competing phases."]}}